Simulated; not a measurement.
{"material": "amorphous Sc₀.₉Sr₀.₁O₁.₄₅ on GaN", "family": "amorphous insulators on GaN and silicon carbide", "design": {"channel": "GaN", "host": "Sc", "guest": "Sr", "share": 0.1, "nitrogen": 0}, "what": "one periodic stack of amorphous Sc₀.₉Sr₀.₁O₁.₄₅ and GaN(0001), with two interfaces", "formula": "Ga120Sc42Sr5H18N120O77", "method": "Quenched from the melt with the learned potential PET-MAD, and partly relaxed in r²SCAN with the channel's inner planes held. The barriers use this stack's line-up, HSE06 edges for the channel, and dielectric-dependent PBE0 edges for the vibrating glass. The channel is two mirrored halves, whose backs are capped with hydrogen and face each other across a gap.", "check_against_measurements": {"summary": "Barriers for holes were compared with 18 photoemission values from three groups, mostly of simple oxides on GaN. A change of insulator within one group's values was 0.63 eV off, against 1.03 eV for predicting no change, but among the metal oxides alone it was hardly better than predicting no change. Barriers for electrons failed the same check (1.6 eV off, no better than no change), and oxynitrides, the interface's own dipole and the other properties are unchecked.", "properties": {"barrier for holes": {"bar": "missed, with an error in a change of 0.63 eV, where 0.5 was allowed and predicting no change gives 1.03", "least_change_taken_as_resolved": "0.65 eV"}}, "failed": {"barrier for electrons": "an error in a change of 1.63 eV, against a bar of 0.50 and 1.60 for predicting no change"}}, "known_limit": "Against 12 measured cases on GaN and SiC, ten of this method's conduction edges were within about 0.8 eV, as often high as low. MgO's was about 3 eV too low, and that of an oxide of Al and Ti 1.5 eV too high. So a change in the barrier for electrons between insulators was no better than predicting none.", "caveats": ["By our own rule, a cell is partly crystallised if its cations' strongest Bragg peak is over half a perfect crystal's. Glassy ones have 0.15 to 0.4 of it, and some lie between.", "The hybrid's gaps of these glasses can miss those of real films by about 2 eV either way. Silica's is 9.9 eV against a measured 8.9 (Afanas'ev and Stesmans, 2000), and MgO's barriers on GaN are 2.3 eV for holes and 0.1 for electrons, against a measured 1.2 and 2.8 (Supardan and colleagues, 2019)."], "quench_ps": 13.8, "partly_crystallised": false, "strongest_bragg_peak_of_the_cations": 0.324, "barriers_ev": {"electrons": 1.966, "holes": 0.792}, "r2scan_gap_at_one_k_point_ev": 2.124, "largest_force_left_ev_angstrom": 0.108, "structure_from_learned_potential": {"lattice_angstrom": [[9.567, 5.524, 0.0], [-9.567, 5.524, 0.0], [0.0, 0.0, 47.1]], "sites_fractional": [["Ga", 0.9904, 0.494, 0.5953], ["Ga", 0.1668, 0.8305, 0.5963], ["Ga", 0.0026, 0.9999, 0.5948], ["Ga", 0.1691, 0.329, 0.5941], ["Ga", 0.3387, 0.6696, 0.5951], ["Ga", 0.3353, 0.1654, 0.5971], ["Ga", 0.5002, 0.4991, 0.5979], ["Ga", 0.6696, 0.834, 0.5954], ["Ga", 0.5021, 0.0014, 0.5953], ["Ga", 0.6635, 0.3344, 0.5955], ["Ga", 0.832, 0.6653, 0.5967], ["Ga", 0.8341, 0.167, 0.595], ["N", 0.1645, 0.6623, 0.5833], ["N", 0.3329, 0.9984, 0.5825], ["N", 0.1695, 0.1623, 0.5815], ["N", 0.336, 0.5005, 0.5824], ["N", 0.5044, 0.8361, 0.5815], ["N", 0.4964, 0.3322, 0.5824], ["N", 0.6659, 0.6657, 0.5826], ["N", 0.836, 0.0005, 0.5821], ["N", 0.6674, 0.1685, 0.582], ["N", 0.8291, 0.5005, 0.5815], ["N", 0.0002, 0.8312, 0.5825], ["N", 0.0018, 0.3322, 0.5817], ["Ga", 0.1663, 0.6661, 0.5411], ["Ga", 0.3331, 0.0001, 0.5409], ["Ga", 0.1675, 0.1658, 0.5403], ["Ga", 0.3346, 0.5003, 0.5408], ["Ga", 0.5008, 0.8339, 0.5403], ["Ga", 0.4991, 0.3333, 0.541], ["Ga", 0.6663, 0.666, 0.5411], ["Ga", 0.8336, 1.0, 0.5405], ["Ga", 0.6667, 0.167, 0.5406], ["Ga", 0.8326, 0.5003, 0.5404], ["Ga", 0.9999, 0.8326, 0.5408], ["Ga", 0.0003, 0.3332, 0.5404], ["N", 0.0, 0.5, 0.527], ["N", 0.1667, 0.8333, 0.527], ["N", 0.0, 0.0, 0.527], ["N", 0.1667, 0.3333, 0.527], ["N", 0.3333, 0.6667, 0.527], ["N", 0.3333, 0.1667, 0.527], ["N", 0.5, 0.5, 0.527], ["N", 0.6667, 0.8333, 0.527], ["N", 0.5, 0.0, 0.527], ["N", 0.6667, 0.3333, 0.527], ["N", 0.8333, 0.6667, 0.527], ["N", 0.8333, 0.1667, 0.527], ["Ga", 0.0, 0.5, 0.4854], ["Ga", 0.1667, 0.8333, 0.4854], ["Ga", 0.0, 0.0, 0.4854], ["Ga", 0.1667, 0.3333, 0.4854], ["Ga", 0.3333, 0.6667, 0.4854], ["Ga", 0.3333, 0.1667, 0.4854], ["Ga", 0.5, 0.5, 0.4854], ["Ga", 0.6667, 0.8333, 0.4854], ["Ga", 0.5, 0.0, 0.4854], ["Ga", 0.6667, 0.3333, 0.4854], ["Ga", 0.8333, 0.6667, 0.4854], ["Ga", 0.8333, 0.1667, 0.4854], ["N", 0.1667, 0.6667, 0.4718], ["N", 0.3333, 1.0, 0.4718], ["N", 0.1667, 0.1667, 0.4718], ["N", 0.3333, 0.5, 0.4718], ["N", 0.5, 0.8333, 0.4718], ["N", 0.5, 0.3333, 0.4718], ["N", 0.6667, 0.6667, 0.4718], ["N", 0.8333, 1.0, 0.4718], ["N", 0.6667, 0.1667, 0.4718], ["N", 0.8333, 0.5, 0.4718], ["N", 0.0, 0.8333, 0.4718], ["N", 1.0, 0.3333, 0.4718], ["Ga", 0.1667, 0.6667, 0.4303], ["Ga", 0.3333, 1.0, 0.4303], ["Ga", 0.1667, 0.1667, 0.4303], ["Ga", 0.3333, 0.5, 0.4303], ["Ga", 0.5, 0.8333, 0.4303], ["Ga", 0.5, 0.3333, 0.4303], ["Ga", 0.6667, 0.6667, 0.4303], ["Ga", 0.8333, 1.0, 0.4303], ["Ga", 0.6667, 0.1667, 0.4303], ["Ga", 0.8333, 0.5, 0.4303], ["Ga", 0.0, 0.8333, 0.4303], ["Ga", 1.0, 0.3333, 0.4303], ["N", 0.0, 0.5, 0.4167], ["N", 0.1667, 0.8333, 0.4167], ["N", 0.0, 0.0, 0.4167], ["N", 0.1667, 0.3333, 0.4167], ["N", 0.3333, 0.6667, 0.4167], ["N", 0.3333, 0.1667, 0.4167], ["N", 0.5, 0.5, 0.4167], ["N", 0.6667, 0.8333, 0.4167], ["N", 0.5, 0.0, 0.4167], ["N", 0.6667, 0.3333, 0.4167], ["N", 0.8333, 0.6667, 0.4167], ["N", 0.8333, 0.1667, 0.4167], ["Ga", 0.0, 0.5, 0.3751], ["Ga", 0.1667, 0.8333, 0.3751], ["Ga", 0.0, 0.0, 0.3751], ["Ga", 0.1667, 0.3333, 0.3751], ["Ga", 0.3333, 0.6667, 0.3751], ["Ga", 0.3333, 0.1667, 0.3751], ["Ga", 0.5, 0.5, 0.3751], ["Ga", 0.6667, 0.8333, 0.3751], ["Ga", 0.5, 0.0, 0.3751], ["Ga", 0.6667, 0.3333, 0.3751], ["Ga", 0.8333, 0.6667, 0.3751], ["Ga", 0.8333, 0.1667, 0.3751], ["N", 0.1667, 0.6667, 0.3615], ["N", 0.3333, 1.0, 0.3615], ["N", 0.1667, 0.1667, 0.3615], ["N", 0.3333, 0.5, 0.3615], ["N", 0.5, 0.8333, 0.3615], ["N", 0.5, 0.3333, 0.3615], ["N", 0.6667, 0.6667, 0.3615], ["N", 0.8333, 1.0, 0.3615], ["N", 0.6667, 0.1667, 0.3615], ["N", 0.8333, 0.5, 0.3615], ["N", 0.0, 0.8333, 0.3615], ["N", 1.0, 0.3333, 0.3615], ["H", 0.3333, 1.0, 0.3399], ["H", 0.1667, 0.1667, 0.3399], ["H", 0.3333, 0.5, 0.3399], ["H", 0.5, 0.8333, 0.3399], ["H", 0.6667, 0.6667, 0.3399], ["H", 0.6667, 0.1667, 0.3399], ["H", 0.8333, 0.5, 0.3399], ["H", 0.0, 0.8333, 0.3399], ["H", 1.0, 0.3333, 0.3399], ["Ga", 0.0071, 0.5033, 0.9982], ["Ga", 0.1714, 0.8356, 0.9984], ["Ga", 0.0068, 0.0036, 0.9984], ["Ga", 0.1681, 0.335, 0.9981], ["Ga", 0.3406, 0.666, 0.9984], ["Ga", 0.3346, 0.1681, 0.9989], ["Ga", 0.501, 0.4954, 0.001], ["Ga", 0.6715, 0.8355, 0.0006], ["Ga", 0.5026, 0.0013, 0.0072], ["Ga", 0.6681, 0.3319, 0.9985], ["Ga", 0.836, 0.6665, 0.0069], ["Ga", 0.8381, 0.1681, 0.0015], ["N", 0.1743, 0.6705, 0.0127], ["N", 0.3347, 0.0014, 0.0137], ["N", 0.1695, 0.1684, 0.0132], ["N", 0.3372, 0.5008, 0.0135], ["N", 0.5042, 0.8341, 0.0139], ["N", 0.5026, 0.3307, 0.0139], ["N", 0.668, 0.6663, 0.0141], ["N", 0.8387, 0.9991, 0.014], ["N", 0.6694, 0.1686, 0.0144], ["N", 0.8358, 0.4984, 0.013], ["N", 0.0045, 0.8346, 0.0131], ["N", 0.0027, 0.3373, 0.0137], ["Ga", 0.1678, 0.667, 0.0542], ["Ga", 0.3318, 0.0005, 0.0557], ["Ga", 0.1671, 0.1677, 0.0545], ["Ga", 0.3329, 0.4996, 0.0548], ["Ga", 0.4998, 0.8314, 0.0559], ["Ga", 0.5001, 0.3325, 0.055], ["Ga", 0.6653, 0.6663, 0.0561], ["Ga", 0.8347, 1.0, 0.0551], ["Ga", 0.6686, 0.1686, 0.0561], ["Ga", 0.834, 0.4978, 0.0554], ["Ga", 0.0024, 0.8357, 0.0555], ["Ga", 0.0015, 0.3346, 0.0548], ["N", 0.0, 0.5, 0.0687], ["N", 0.1667, 0.8333, 0.0687], ["N", 0.0, 0.0, 0.0687], ["N", 0.1667, 0.3333, 0.0687], ["N", 0.3333, 0.6667, 0.0687], ["N", 0.3333, 0.1667, 0.0687], ["N", 0.5, 0.5, 0.0687], ["N", 0.6667, 0.8333, 0.0687], ["N", 0.5, 0.0, 0.0687], ["N", 0.6667, 0.3333, 0.0687], ["N", 0.8333, 0.6667, 0.0687], ["N", 0.8333, 0.1667, 0.0687], ["Ga", 0.0, 0.5, 0.1103], ["Ga", 0.1667, 0.8333, 0.1103], ["Ga", 0.0, 0.0, 0.1103], ["Ga", 0.1667, 0.3333, 0.1103], ["Ga", 0.3333, 0.6667, 0.1103], ["Ga", 0.3333, 0.1667, 0.1103], ["Ga", 0.5, 0.5, 0.1103], ["Ga", 0.6667, 0.8333, 0.1103], ["Ga", 0.5, 0.0, 0.1103], ["Ga", 0.6667, 0.3333, 0.1103], ["Ga", 0.8333, 0.6667, 0.1103], ["Ga", 0.8333, 0.1667, 0.1103], ["N", 0.1667, 0.6667, 0.1239], ["N", 0.3333, 1.0, 0.1239], ["N", 0.1667, 0.1667, 0.1239], ["N", 0.3333, 0.5, 0.1239], ["N", 0.5, 0.8333, 0.1239], ["N", 0.5, 0.3333, 0.1239], ["N", 0.6667, 0.6667, 0.1239], ["N", 0.8333, 1.0, 0.1239], ["N", 0.6667, 0.1667, 0.1239], ["N", 0.8333, 0.5, 0.1239], ["N", 0.0, 0.8333, 0.1239], ["N", 1.0, 0.3333, 0.1239], ["Ga", 0.1667, 0.6667, 0.1654], ["Ga", 0.3333, 1.0, 0.1654], ["Ga", 0.1667, 0.1667, 0.1654], ["Ga", 0.3333, 0.5, 0.1654], ["Ga", 0.5, 0.8333, 0.1654], ["Ga", 0.5, 0.3333, 0.1654], ["Ga", 0.6667, 0.6667, 0.1654], ["Ga", 0.8333, 1.0, 0.1654], ["Ga", 0.6667, 0.1667, 0.1654], ["Ga", 0.8333, 0.5, 0.1654], ["Ga", 0.0, 0.8333, 0.1654], ["Ga", 1.0, 0.3333, 0.1654], ["N", 0.0, 0.5, 0.179], ["N", 0.1667, 0.8333, 0.179], ["N", 0.0, 0.0, 0.179], ["N", 0.1667, 0.3333, 0.179], ["N", 0.3333, 0.6667, 0.179], ["N", 0.3333, 0.1667, 0.179], ["N", 0.5, 0.5, 0.179], ["N", 0.6667, 0.8333, 0.179], ["N", 0.5, 0.0, 0.179], ["N", 0.6667, 0.3333, 0.179], ["N", 0.8333, 0.6667, 0.179], ["N", 0.8333, 0.1667, 0.179], ["Ga", 0.0, 0.5, 0.2206], ["Ga", 0.1667, 0.8333, 0.2206], ["Ga", 0.0, 0.0, 0.2206], ["Ga", 0.1667, 0.3333, 0.2206], ["Ga", 0.3333, 0.6667, 0.2206], ["Ga", 0.3333, 0.1667, 0.2206], ["Ga", 0.5, 0.5, 0.2206], ["Ga", 0.6667, 0.8333, 0.2206], ["Ga", 0.5, 0.0, 0.2206], ["Ga", 0.6667, 0.3333, 0.2206], ["Ga", 0.8333, 0.6667, 0.2206], ["Ga", 0.8333, 0.1667, 0.2206], ["N", 0.1667, 0.6667, 0.2342], ["N", 0.3333, 1.0, 0.2342], ["N", 0.1667, 0.1667, 0.2342], ["N", 0.3333, 0.5, 0.2342], ["N", 0.5, 0.8333, 0.2342], ["N", 0.5, 0.3333, 0.2342], ["N", 0.6667, 0.6667, 0.2342], ["N", 0.8333, 1.0, 0.2342], ["N", 0.6667, 0.1667, 0.2342], ["N", 0.8333, 0.5, 0.2342], ["N", 0.0, 0.8333, 0.2342], ["N", 1.0, 0.3333, 0.2342], ["H", 0.3333, 1.0, 0.2558], ["H", 0.1667, 0.1667, 0.2558], ["H", 0.3333, 0.5, 0.2558], ["H", 0.5, 0.8333, 0.2558], ["H", 0.6667, 0.6667, 0.2558], ["H", 0.6667, 0.1667, 0.2558], ["H", 0.8333, 0.5, 0.2558], ["H", 0.0, 0.8333, 0.2558], ["H", 1.0, 0.3333, 0.2558], ["O", 0.5691, 0.1955, 0.7944], ["O", 0.1641, 0.348, 0.9605], ["O", 0.5715, 0.2061, 0.6877], ["O", 0.2044, 0.5149, 0.6995], ["Sc", 0.8841, 0.8649, 0.7684], ["O", 0.5293, 0.6933, 0.8571], ["Sc", 0.2413, 0.366, 0.7174], ["Sc", 0.5109, 0.3365, 0.6625], ["O", 0.8007, 0.9268, 0.8454], ["O", 0.672, 0.8268, 0.9616], ["O", 0.1867, 0.8518, 0.9595], ["O", 0.4874, 0.987, 0.6344], ["O", 0.0676, 0.3894, 0.9004], ["O", 0.7483, 0.6138, 0.8534], ["Sc", 0.9978, 0.8424, 0.6569], ["O", 0.179, 0.5256, 0.8416], ["Sc", 0.8504, 0.0224, 0.6582], ["Sc", 0.1805, 0.0163, 0.7249], ["O", 0.3603, 0.6832, 0.6338], ["O", 0.0129, 0.1727, 0.6835], ["O", 0.8849, 0.3693, 0.6945], ["O", 0.1638, 0.8392, 0.6361], ["O", 0.7151, 0.0231, 0.6898], ["Sc", 0.3417, 0.2053, 0.8765], ["Sc", 0.1789, 0.0121, 0.9322], ["O", 0.2908, 0.9896, 0.7917], ["O", 0.8228, 0.1498, 0.9637], ["Sc", 0.836, 0.0007, 0.9447], ["Sc", 0.0417, 0.4993, 0.7262], ["Sc", 0.7108, 0.8603, 0.7145], ["O", 0.4016, 0.5447, 0.7371], ["O", 0.8379, 0.8431, 0.6816], ["O", 0.0601, 0.8633, 0.7516], ["Sc", 0.5087, 0.8357, 0.6551], ["O", 0.1804, 0.312, 0.6322], ["O", 0.0096, 0.9986, 0.9593], ["Sc", 0.6707, 0.6635, 0.6603], ["O", 0.2054, 0.1944, 0.908], ["O", 0.6798, 0.8421, 0.6356], ["Sc", 0.1918, 0.0732, 0.8154], ["Sc", 0.3269, 0.387, 0.8202], ["O", 0.3392, 0.1648, 0.96], ["O", 0.8463, 0.7341, 0.801], ["O", 0.0484, 0.3264, 0.7375], ["O", 0.3621, 0.6797, 0.9594], ["O", 0.6987, 0.7191, 0.7444], ["O", 0.3945, 0.8713, 0.6864], ["O", 0.335, 0.3157, 0.6865], ["Sc", 0.2303, 0.8774, 0.8758], ["O", 0.5189, 0.4906, 0.9621], ["O", 0.5294, 0.3388, 0.8986], ["O", 0.0078, 0.0053, 0.6354], ["O", 0.8779, 0.4972, 0.8903], ["Sc", 0.2053, 0.8062, 0.7698], ["O", 0.1674, 0.9877, 0.6823], ["Sc", 0.5425, 0.6495, 0.9389], ["O", 0.4045, 0.5264, 0.9092], ["Sc", 0.4479, 0.9992, 0.819], ["Sc", 0.691, 0.7324, 0.8269], ["O", 0.2006, 0.7082, 0.902], ["O", 0.9481, 0.4584, 0.6333], ["Sr", 0.157, 0.4912, 0.6522], ["Sc", 0.0748, 0.5446, 0.8778], ["O", 0.6503, 0.328, 0.6345], ["O", 0.8994, 0.235, 0.7916], ["O", 0.8556, 0.433, 0.8162], ["Sc", 0.179, 0.1808, 0.6599], ["O", 0.2091, 0.6865, 0.7382], ["Sr", 0.6123, 0.9263, 0.8765], ["O", 0.0924, 0.6515, 0.7965], ["O", 0.3218, 0.2454, 0.7946], ["O", 0.0193, 0.533, 0.96], ["O", 0.0458, 0.7184, 0.8561], ["O", 0.004, 0.0392, 0.7954], ["O", 0.8092, 0.0526, 0.9076], ["O", 0.6944, 0.6659, 0.9101], ["O", 0.3429, 0.1618, 0.638], ["O", 0.6519, 0.5009, 0.6906], ["O", 0.5449, 0.7132, 0.6873], ["Sc", 0.3725, 0.6899, 0.832], ["O", 0.6636, 0.3221, 0.9599], ["Sc", 0.056, 0.4554, 0.8067], ["Sc", 0.8804, 0.1758, 0.7152], ["O", 0.6504, 0.072, 0.8345], ["Sc", 0.5722, 0.5317, 0.7277], ["Sc", 0.7942, 0.3041, 0.6542], ["O", 0.5266, 0.4998, 0.637], ["Sc", 0.9328, 0.6416, 0.8206], ["O", 0.4066, 0.8131, 0.7954], ["Sc", 0.068, 0.2124, 0.7709], ["Sc", 0.794, 0.0429, 0.8135], ["Sc", 0.7111, 0.3554, 0.7169], ["Sc", 0.4269, 0.1896, 0.7678], ["O", 0.3803, 0.8513, 0.8527], ["O", 0.8757, 0.0171, 0.739], ["O", 0.5693, 0.3661, 0.7452], ["Sc", 0.5064, 0.3209, 0.9404], ["O", 0.5336, 0.8556, 0.7355], ["O", 0.6992, 0.867, 0.7917], ["Sr", 0.672, 0.3484, 0.8522], ["O", 0.0368, 0.8807, 0.8996], ["Sr", 0.9929, 0.0732, 0.8778], ["Sr", 0.8591, 0.3295, 0.9302], ["Sc", 0.3308, 0.9814, 0.6577], ["Sc", 0.764, 0.2982, 0.7782], ["Sc", 0.5485, 0.5424, 0.8799], ["O", 0.7011, 0.1824, 0.7376], ["O", 0.3196, 0.0539, 0.8465], ["Sc", 0.3675, 0.6966, 0.7132], ["O", 0.4745, 0.603, 0.8056], ["O", 0.8219, 0.1581, 0.6344], ["Sc", 0.5177, 0.7393, 0.7725], ["O", 0.3676, 0.0373, 0.7355], ["O", 0.1895, 0.206, 0.8452], ["O", 0.4611, 0.387, 0.8498], ["O", 0.1805, 0.3898, 0.7924], ["O", 0.8383, 0.6855, 0.636], ["Sc", 0.5325, 0.0327, 0.7149], ["Sc", 0.1951, 0.6877, 0.9434], ["Sc", 0.213, 0.3719, 0.9212], ["O", 0.8679, 0.454, 0.7487], ["O", 0.3257, 0.0353, 0.9033], ["O", 0.2038, 0.1929, 0.7415], ["Sc", 0.8787, 0.6833, 0.8885]]}, "structure_after_r2scan": {"lattice_angstrom": [[9.567, 5.524, 0.0], [-9.567, 5.524, 0.0], [0.0, 0.0, 47.1]], "sites_fractional": [["Ga", 0.9908, 0.4956, 0.595], ["Ga", 0.1655, 0.8318, 0.5966], ["Ga", 0.0007, 0.0002, 0.595], ["Ga", 0.1668, 0.3286, 0.5938], ["Ga", 0.339, 0.6717, 0.5948], ["Ga", 0.3332, 0.1658, 0.597], ["Ga", 0.4989, 0.4996, 0.5976], ["Ga", 0.6676, 0.8345, 0.5957], ["Ga", 0.5003, 0.0019, 0.5957], ["Ga", 0.6618, 0.3345, 0.5957], ["Ga", 0.8306, 0.666, 0.5967], ["Ga", 0.8329, 0.1674, 0.595], ["N", 0.1644, 0.6642, 0.5832], ["N", 0.3317, 0.9993, 0.5826], ["N", 0.1679, 0.1622, 0.5814], ["N", 0.3344, 0.5008, 0.5823], ["N", 0.5041, 0.838, 0.5814], ["N", 0.4954, 0.3325, 0.5824], ["N", 0.6648, 0.6666, 0.5826], ["N", 0.8344, 0.0007, 0.5821], ["N", 0.666, 0.169, 0.5821], ["N", 0.828, 0.5008, 0.5817], ["N", 0.9988, 0.8319, 0.5826], ["N", 0.0, 0.3327, 0.5815], ["Ga", 0.1663, 0.6665, 0.5412], ["Ga", 0.333, 0.0002, 0.5411], ["Ga", 0.1673, 0.1657, 0.5403], ["Ga", 0.3344, 0.5004, 0.5409], ["Ga", 0.501, 0.8344, 0.5404], ["Ga", 0.499, 0.3333, 0.541], ["Ga", 0.6663, 0.6663, 0.5412], ["Ga", 0.8334, 1.0, 0.5406], ["Ga", 0.6663, 0.167, 0.5408], ["Ga", 0.8323, 0.5003, 0.5406], ["Ga", 0.9998, 0.8328, 0.541], ["Ga", 1.0, 0.3333, 0.5404], ["N", 0.0, 0.5, 0.527], ["N", 0.1667, 0.8333, 0.527], ["N", 0.0, 0.0, 0.527], ["N", 0.1667, 0.3333, 0.527], ["N", 0.3333, 0.6667, 0.527], ["N", 0.3333, 0.1667, 0.527], ["N", 0.5, 0.5, 0.527], ["N", 0.6667, 0.8333, 0.527], ["N", 0.5, 0.0, 0.527], ["N", 0.6667, 0.3333, 0.527], ["N", 0.8333, 0.6667, 0.527], ["N", 0.8333, 0.1667, 0.527], ["Ga", 0.0, 0.5, 0.4854], ["Ga", 0.1667, 0.8333, 0.4854], ["Ga", 0.0, 0.0, 0.4854], ["Ga", 0.1667, 0.3333, 0.4854], ["Ga", 0.3333, 0.6667, 0.4854], ["Ga", 0.3333, 0.1667, 0.4854], ["Ga", 0.5, 0.5, 0.4854], ["Ga", 0.6667, 0.8333, 0.4854], ["Ga", 0.5, 0.0, 0.4854], ["Ga", 0.6667, 0.3333, 0.4854], ["Ga", 0.8333, 0.6667, 0.4854], ["Ga", 0.8333, 0.1667, 0.4854], ["N", 0.1667, 0.6667, 0.4718], ["N", 0.3333, 1.0, 0.4718], ["N", 0.1667, 0.1667, 0.4718], ["N", 0.3333, 0.5, 0.4718], ["N", 0.5, 0.8333, 0.4718], ["N", 0.5, 0.3333, 0.4718], ["N", 0.6667, 0.6667, 0.4718], ["N", 0.8333, 1.0, 0.4718], ["N", 0.6667, 0.1667, 0.4718], ["N", 0.8333, 0.5, 0.4718], ["N", 0.0, 0.8333, 0.4718], ["N", 1.0, 0.3333, 0.4718], ["Ga", 0.1667, 0.6667, 0.4303], ["Ga", 0.3333, 1.0, 0.4303], ["Ga", 0.1667, 0.1667, 0.4303], ["Ga", 0.3333, 0.5, 0.4303], ["Ga", 0.5, 0.8333, 0.4303], ["Ga", 0.5, 0.3333, 0.4303], ["Ga", 0.6667, 0.6667, 0.4303], ["Ga", 0.8333, 1.0, 0.4303], ["Ga", 0.6667, 0.1667, 0.4303], ["Ga", 0.8333, 0.5, 0.4303], ["Ga", 0.0, 0.8333, 0.4303], ["Ga", 1.0, 0.3333, 0.4303], ["N", 0.0, 0.5, 0.4167], ["N", 0.1667, 0.8333, 0.4167], ["N", 0.0, 0.0, 0.4167], ["N", 0.1667, 0.3333, 0.4167], ["N", 0.3333, 0.6667, 0.4167], ["N", 0.3333, 0.1667, 0.4167], ["N", 0.5, 0.5, 0.4167], ["N", 0.6667, 0.8333, 0.4167], ["N", 0.5, 0.0, 0.4167], ["N", 0.6667, 0.3333, 0.4167], ["N", 0.8333, 0.6667, 0.4167], ["N", 0.8333, 0.1667, 0.4167], ["Ga", 0.0, 0.5, 0.3751], ["Ga", 0.1667, 0.8333, 0.3751], ["Ga", 0.0, 0.0, 0.3751], ["Ga", 0.1667, 0.3333, 0.3751], ["Ga", 0.3333, 0.6667, 0.3751], ["Ga", 0.3333, 0.1667, 0.3751], ["Ga", 0.5, 0.5, 0.3751], ["Ga", 0.6667, 0.8333, 0.3751], ["Ga", 0.5, 0.0, 0.3751], ["Ga", 0.6667, 0.3333, 0.3751], ["Ga", 0.8333, 0.6667, 0.3751], ["Ga", 0.8333, 0.1667, 0.3751], ["N", 0.1667, 0.6667, 0.3615], ["N", 0.3333, 1.0, 0.3615], ["N", 0.1667, 0.1667, 0.3615], ["N", 0.3333, 0.5, 0.3615], ["N", 0.5, 0.8333, 0.3615], ["N", 0.5, 0.3333, 0.3615], ["N", 0.6667, 0.6667, 0.3615], ["N", 0.8333, 1.0, 0.3615], ["N", 0.6667, 0.1667, 0.3615], ["N", 0.8333, 0.5, 0.3615], ["N", 0.0, 0.8333, 0.3615], ["N", 1.0, 0.3333, 0.3615], ["H", 0.3333, 1.0, 0.3399], ["H", 0.1667, 0.1667, 0.3399], ["H", 0.3333, 0.5, 0.3399], ["H", 0.5, 0.8333, 0.3399], ["H", 0.6667, 0.6667, 0.3399], ["H", 0.6667, 0.1667, 0.3399], ["H", 0.8333, 0.5, 0.3399], ["H", 0.0, 0.8333, 0.3399], ["H", 1.0, 0.3333, 0.3399], ["Ga", 0.0039, 0.5018, 0.998], ["Ga", 0.169, 0.8352, 0.9981], ["Ga", 0.0036, 0.0032, 0.998], ["Ga", 0.1664, 0.3347, 0.9982], ["Ga", 0.3374, 0.6657, 0.998], ["Ga", 0.3319, 0.1676, 0.9985], ["Ga", 0.4993, 0.4955, 0.0007], ["Ga", 0.6689, 0.8348, 0.0003], ["Ga", 0.5014, 0.0013, 0.0067], ["Ga", 0.6647, 0.3312, 0.9981], ["Ga", 0.8346, 0.6665, 0.0063], ["Ga", 0.8361, 0.1682, 0.0012], ["N", 0.1714, 0.6697, 0.0125], ["N", 0.3332, 0.0011, 0.0134], ["N", 0.1671, 0.1675, 0.0131], ["N", 0.3358, 0.5013, 0.0134], ["N", 0.5016, 0.8336, 0.0138], ["N", 0.5, 0.3303, 0.0137], ["N", 0.6667, 0.6662, 0.014], ["N", 0.8361, 0.9989, 0.0139], ["N", 0.6677, 0.1688, 0.0143], ["N", 0.8333, 0.4979, 0.0129], ["N", 0.0028, 0.8348, 0.013], ["N", 0.0011, 0.3368, 0.0137], ["Ga", 0.1675, 0.6669, 0.054], ["Ga", 0.3317, 0.0006, 0.0553], ["Ga", 0.1667, 0.1675, 0.0543], ["Ga", 0.3327, 0.4997, 0.0545], ["Ga", 0.4995, 0.8314, 0.0556], ["Ga", 0.4997, 0.3324, 0.0547], ["Ga", 0.6652, 0.6663, 0.0558], ["Ga", 0.8345, 0.0, 0.0549], ["Ga", 0.6683, 0.1686, 0.0558], ["Ga", 0.8336, 0.4978, 0.0551], ["Ga", 0.0021, 0.8357, 0.0552], ["Ga", 0.0013, 0.3345, 0.0546], ["N", 0.0, 0.5, 0.0687], ["N", 0.1667, 0.8333, 0.0687], ["N", 0.0, 0.0, 0.0687], ["N", 0.1667, 0.3333, 0.0687], ["N", 0.3333, 0.6667, 0.0687], ["N", 0.3333, 0.1667, 0.0687], ["N", 0.5, 0.5, 0.0687], ["N", 0.6667, 0.8333, 0.0687], ["N", 0.5, 0.0, 0.0687], ["N", 0.6667, 0.3333, 0.0687], ["N", 0.8333, 0.6667, 0.0687], ["N", 0.8333, 0.1667, 0.0687], ["Ga", 0.0, 0.5, 0.1103], ["Ga", 0.1667, 0.8333, 0.1103], ["Ga", 0.0, 0.0, 0.1103], ["Ga", 0.1667, 0.3333, 0.1103], ["Ga", 0.3333, 0.6667, 0.1103], ["Ga", 0.3333, 0.1667, 0.1103], ["Ga", 0.5, 0.5, 0.1103], ["Ga", 0.6667, 0.8333, 0.1103], ["Ga", 0.5, 0.0, 0.1103], ["Ga", 0.6667, 0.3333, 0.1103], ["Ga", 0.8333, 0.6667, 0.1103], ["Ga", 0.8333, 0.1667, 0.1103], ["N", 0.1667, 0.6667, 0.1239], ["N", 0.3333, 1.0, 0.1239], ["N", 0.1667, 0.1667, 0.1239], ["N", 0.3333, 0.5, 0.1239], ["N", 0.5, 0.8333, 0.1239], ["N", 0.5, 0.3333, 0.1239], ["N", 0.6667, 0.6667, 0.1239], ["N", 0.8333, 1.0, 0.1239], ["N", 0.6667, 0.1667, 0.1239], ["N", 0.8333, 0.5, 0.1239], ["N", 0.0, 0.8333, 0.1239], ["N", 1.0, 0.3333, 0.1239], ["Ga", 0.1667, 0.6667, 0.1654], ["Ga", 0.3333, 1.0, 0.1654], ["Ga", 0.1667, 0.1667, 0.1654], ["Ga", 0.3333, 0.5, 0.1654], ["Ga", 0.5, 0.8333, 0.1654], ["Ga", 0.5, 0.3333, 0.1654], ["Ga", 0.6667, 0.6667, 0.1654], ["Ga", 0.8333, 1.0, 0.1654], ["Ga", 0.6667, 0.1667, 0.1654], ["Ga", 0.8333, 0.5, 0.1654], ["Ga", 0.0, 0.8333, 0.1654], ["Ga", 1.0, 0.3333, 0.1654], ["N", 0.0, 0.5, 0.179], ["N", 0.1667, 0.8333, 0.179], ["N", 0.0, 0.0, 0.179], ["N", 0.1667, 0.3333, 0.179], ["N", 0.3333, 0.6667, 0.179], ["N", 0.3333, 0.1667, 0.179], ["N", 0.5, 0.5, 0.179], ["N", 0.6667, 0.8333, 0.179], ["N", 0.5, 0.0, 0.179], ["N", 0.6667, 0.3333, 0.179], ["N", 0.8333, 0.6667, 0.179], ["N", 0.8333, 0.1667, 0.179], ["Ga", 0.0, 0.5, 0.2206], ["Ga", 0.1667, 0.8333, 0.2206], ["Ga", 0.0, 0.0, 0.2206], ["Ga", 0.1667, 0.3333, 0.2206], ["Ga", 0.3333, 0.6667, 0.2206], ["Ga", 0.3333, 0.1667, 0.2206], ["Ga", 0.5, 0.5, 0.2206], ["Ga", 0.6667, 0.8333, 0.2206], ["Ga", 0.5, 0.0, 0.2206], ["Ga", 0.6667, 0.3333, 0.2206], ["Ga", 0.8333, 0.6667, 0.2206], ["Ga", 0.8333, 0.1667, 0.2206], ["N", 0.1667, 0.6667, 0.2342], ["N", 0.3333, 1.0, 0.2342], ["N", 0.1667, 0.1667, 0.2342], ["N", 0.3333, 0.5, 0.2342], ["N", 0.5, 0.8333, 0.2342], ["N", 0.5, 0.3333, 0.2342], ["N", 0.6667, 0.6667, 0.2342], ["N", 0.8333, 1.0, 0.2342], ["N", 0.6667, 0.1667, 0.2342], ["N", 0.8333, 0.5, 0.2342], ["N", 0.0, 0.8333, 0.2342], ["N", 1.0, 0.3333, 0.2342], ["H", 0.3333, 1.0, 0.2558], ["H", 0.1667, 0.1667, 0.2558], ["H", 0.3333, 0.5, 0.2558], ["H", 0.5, 0.8333, 0.2558], ["H", 0.6667, 0.6667, 0.2558], ["H", 0.6667, 0.1667, 0.2558], ["H", 0.8333, 0.5, 0.2558], ["H", 0.0, 0.8333, 0.2558], ["H", 1.0, 0.3333, 0.2558], ["O", 0.5468, 0.1923, 0.7935], ["O", 0.1618, 0.3465, 0.9608], ["O", 0.5414, 0.1947, 0.688], ["O", 0.1843, 0.5104, 0.6993], ["Sc", 0.8646, 0.8599, 0.7684], ["O", 0.5109, 0.69, 0.8573], ["Sc", 0.2197, 0.3599, 0.7169], ["Sc", 0.5012, 0.3345, 0.6622], ["O", 0.7818, 0.9239, 0.8452], ["O", 0.6648, 0.825, 0.9615], ["O", 0.1784, 0.8486, 0.9592], ["O", 0.4825, 0.9883, 0.6346], ["O", 0.0573, 0.3919, 0.9009], ["O", 0.7305, 0.6093, 0.8533], ["Sc", 0.9926, 0.8423, 0.657], ["O", 0.1595, 0.5239, 0.8412], ["Sc", 0.8439, 0.0211, 0.6585], ["Sc", 0.1597, 0.0128, 0.7247], ["O", 0.3637, 0.6886, 0.6333], ["O", 0.0046, 0.1714, 0.6842], ["O", 0.8655, 0.3635, 0.6946], ["O", 0.1604, 0.8436, 0.6361], ["O", 0.7024, 0.0165, 0.6887], ["Sc", 0.325, 0.2028, 0.8761], ["Sc", 0.1673, 0.0093, 0.9317], ["O", 0.2686, 0.9864, 0.7918], ["O", 0.8174, 0.1497, 0.9635], ["Sc", 0.8259, 0.9989, 0.9443], ["Sc", 0.0212, 0.4937, 0.7258], ["Sc", 0.6953, 0.8555, 0.7144], ["O", 0.3807, 0.5412, 0.7367], ["O", 0.8302, 0.8412, 0.6817], ["O", 0.0402, 0.8599, 0.7513], ["Sc", 0.5063, 0.8401, 0.6561], ["O", 0.1709, 0.3077, 0.6317], ["O", 0.999, 0.9954, 0.9592], ["Sc", 0.6645, 0.6622, 0.6603], ["O", 0.1883, 0.1884, 0.908], ["O", 0.6751, 0.8426, 0.6356], ["Sc", 0.1718, 0.0701, 0.8156], ["Sc", 0.3057, 0.3843, 0.8206], ["O", 0.3318, 0.1638, 0.9598], ["O", 0.8242, 0.7284, 0.8009], ["O", 0.0293, 0.3217, 0.7375], ["O", 0.3547, 0.6795, 0.959], ["O", 0.6781, 0.7136, 0.7442], ["O", 0.3819, 0.8677, 0.6863], ["O", 0.3243, 0.3208, 0.6862], ["Sc", 0.214, 0.8749, 0.8755], ["O", 0.5162, 0.4913, 0.962], ["O", 0.5157, 0.3355, 0.898], ["O", 0.0011, 0.0042, 0.6354], ["O", 0.8623, 0.4931, 0.89], ["Sc", 0.1858, 0.8042, 0.7693], ["O", 0.1599, 0.9902, 0.682], ["Sc", 0.5331, 0.6471, 0.9385], ["O", 0.3925, 0.5192, 0.9098], ["Sc", 0.4275, 0.9955, 0.8183], ["Sc", 0.6709, 0.729, 0.8266], ["O", 0.1863, 0.7069, 0.9017], ["O", 0.9545, 0.4638, 0.6332], ["Sr", 0.1656, 0.4961, 0.6516], ["Sc", 0.0595, 0.5429, 0.8777], ["O", 0.6482, 0.3282, 0.6348], ["O", 0.8805, 0.2316, 0.7911], ["O", 0.835, 0.4288, 0.8155], ["Sc", 0.1705, 0.1797, 0.6601], ["O", 0.1886, 0.684, 0.7373], ["Sr", 0.5965, 0.9257, 0.8759], ["O", 0.0708, 0.6486, 0.7959], ["O", 0.2989, 0.2428, 0.7947], ["O", 0.0117, 0.5278, 0.9598], ["O", 0.0274, 0.7149, 0.8561], ["O", 0.9836, 0.0355, 0.7954], ["O", 0.7942, 0.0517, 0.9075], ["O", 0.6818, 0.6649, 0.9097], ["O", 0.3368, 0.1637, 0.6377], ["O", 0.6406, 0.4965, 0.6903], ["O", 0.5346, 0.7075, 0.6874], ["Sc", 0.3538, 0.6875, 0.8317], ["O", 0.6546, 0.3197, 0.9596], ["Sc", 0.0353, 0.4533, 0.8063], ["Sc", 0.8608, 0.17, 0.7154], ["O", 0.6326, 0.0714, 0.8337], ["Sc", 0.5506, 0.5284, 0.7263], ["Sc", 0.7986, 0.311, 0.6534], ["O", 0.5212, 0.4997, 0.6365], ["Sc", 0.9118, 0.6374, 0.8205], ["O", 0.386, 0.8098, 0.7948], ["Sc", 0.0509, 0.2105, 0.7713], ["Sc", 0.7769, 0.0402, 0.8133], ["Sc", 0.6893, 0.3498, 0.7164], ["Sc", 0.4028, 0.1885, 0.7673], ["O", 0.363, 0.8498, 0.8522], ["O", 0.8574, 0.0125, 0.7388], ["O", 0.5458, 0.3611, 0.7439], ["Sc", 0.4972, 0.3199, 0.9398], ["O", 0.5159, 0.8515, 0.7353], ["O", 0.6795, 0.863, 0.7917], ["Sr", 0.6515, 0.3397, 0.8511], ["O", 0.0241, 0.8785, 0.8995], ["Sr", 0.9752, 0.0644, 0.8776], ["Sr", 0.8462, 0.3257, 0.9294], ["Sc", 0.3287, 0.9868, 0.6585], ["Sc", 0.7432, 0.2935, 0.7778], ["Sc", 0.5347, 0.5398, 0.8795], ["O", 0.6823, 0.1763, 0.737], ["O", 0.3004, 0.051, 0.8464], ["Sc", 0.3477, 0.6921, 0.7135], ["O", 0.4545, 0.6004, 0.8057], ["O", 0.8207, 0.1599, 0.6342], ["Sc", 0.4987, 0.7348, 0.7722], ["O", 0.3441, 0.0286, 0.7362], ["O", 0.1708, 0.2037, 0.8454], ["O", 0.443, 0.384, 0.8497], ["O", 0.1609, 0.3877, 0.7924], ["O", 0.8335, 0.6857, 0.6359], ["Sc", 0.5092, 0.0265, 0.7162], ["Sc", 0.1854, 0.6842, 0.9429], ["Sc", 0.1999, 0.3675, 0.9211], ["O", 0.8462, 0.4474, 0.7481], ["O", 0.3127, 0.0338, 0.9029], ["O", 0.1881, 0.19, 0.7416], ["Sc", 0.8642, 0.6786, 0.8878]]}, "definitions": "The barrier for holes is the channel's valence edge less the insulator's, and that for electrons is the insulator's conduction edge less the channel's. By our own rule, the glass's valence edge passes over one filled level for every 20 anions, which in oxides usually puts it 0.2 to 0.7 eV under the highest, and with nitrogen can put it further. Its conduction edge passes over up to as many empty levels that are spread over fewer than ten atoms.", "run_times": ["r²SCAN and HSE06 on the channel's crystal (4 atoms): 11 s on 16 vCPUs (Intel Xeon).", "melt, quench and vibrations of the glass with PET-MAD, 6 runs (103 atoms): 1,212 to 1,484 s each on 4 vCPUs (Intel Xeon).", "r²SCAN relaxation of the glass in the DFT code, 6 runs (103 atoms): 167 to 566 s each on 16 vCPUs (AMD EPYC, Intel Xeon).", "levels of the glass in the DFT code, once with HSE06 and twice with dielectric-dependent PBE0, 6 runs (103 atoms): 235 to 528 s each on 16 vCPUs (AMD EPYC, Intel Xeon).", "melt and quench of the insulator on the channel with PET-MAD, 10 runs (292 atoms): 839 to 3,001 s each on 16 vCPUs (AMD EPYC, Intel Xeon).", "r²SCAN relaxation of the stack in the DFT code, 10 runs (382 atoms): 381 to 1,283 s each on 16 vCPUs (AMD EPYC, Intel Xeon)."]}